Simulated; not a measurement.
{"title": "On α-AlF₃(01-12) at its fivefold site, one Al atom takes 1 CH₃ in exchange for the surface's halide", "sort": "ligand exchange", "process": "A model of a step in thermal atomic layer etching. Materials and reagents are varied systematically, so this pair needn't be a known or workable etch.", "surface": "α-AlF₃(01-12) at its fivefold site. The reacting atom is one of the top Al atoms, chosen for its low coordination. It starts with 5 F as neighbours, of which no F is terminal.", "notation": "Each energy is that of its equation's right side less the left, so it's negative where energy is released. What isn't in square brackets is a gas.", "series": [{"series": "On fluorides and fluorinated surfaces, a metal atom takes 1 CH₃ in exchange for the surface's halide", "what_changes": "the surface", "here": "α-AlF₃(01-12) at its fivefold site"}, {"series": "On surfaces of AlF₃, a metal atom takes 1 CH₃ in exchange for the surface's halide", "what_changes": "the face or the site", "here": "α-AlF₃(01-12) at its fivefold site"}, {"series": "On the fivefold site of the (01-12) face of a trifluoride of corner-sharing octahedra, a metal atom takes 1 CH₃ in exchange for the surface's halide", "what_changes": "the compound", "here": "AlF₃"}, {"series": "On α-AlF₃(01-12) at its fivefold site, one Al atom takes 1 of an anionic ligand in exchange for the surface's halide", "what_changes": "the ligand", "here": "CH₃"}, {"series": "On α-AlF₃(01-12) at its fivefold site, one Al atom takes one CH₃ after another", "what_changes": "their number", "here": 1}], "method": {"slab": "The slab was cut from the crystal, at r²SCAN+rVV10's lattice, as a stoichiometric and nonpolar one whose ending the learned potential PET-MAD chose. Both its sides were relaxed in r²SCAN+rVV10 before its lowest atoms were held. For this record DFT relaxed all but the 56 held atoms of the slab's 192 (Al₄₈F₁₄₄), in a periodic cell of 13.87 by 13.87 Å at 88° (1.92 nm²) that is 30 Å high.", "dft": "Plane-wave PAW DFT in our DFT code, with a cutoff of 570 eV (around which the plane waves fade out), the Γ point alone, Gaussian smearing of 0.02 eV and a dipole correction. Each gas is one molecule in a box, at the same cutoff. Structures were converged on r²SCAN+rVV10's own forces, to 0.03 eV/Å unless a doubt says otherwise, by our optimiser, in which a learned potential only chooses the next point. Each energy is then a single point with a search for lower electronic states, magnetic ones included. The values in HSE06-D3(BJ), rev-vdW-DF2, RPBE and ωB97M-V are such single points on r²SCAN+rVV10's structures, and not those methods' own minima or saddles. RPBE has no dispersion term, so can put a state that dispersion binds, as it does a large adsorbed molecule, far too high.", "search": "Each changed surface was searched with the potential PET-MAD-S 1.6, learned from r²SCAN without spin, with D3(BJ) added, in 144 to 576 relaxations from random starts, short hot dynamics, ligands placed anew and hops of anions. Only forms in which every ligand is whole and bonded to the reacting atom, and no other metal atom has moved by over 1.6 Å, were counted. Those counts include a deeper search, from new starts and with more moves of anions, for the surface without its Al atom and 3 F. The vacancy was also searched without the limit on moves. More starts were then made from these states' forms and their relatives' (with other ligands, or more or fewer, on this slab or a like one), and most were first relaxed and ranked with a second learned potential. Such a start led DFT to the given form of [the surface without its Al atom and 3 F, with its other metal atoms free to change sites]. This record's counts and times leave out that ranking, and the starts that weren't kept. Molecules' shapes and spins were searched with the learned potential OrbMol-v2. DFT relaxed the lowest one or few of each, and its own lowest is given. A lower form may exist.", "crystal": "The bulk crystal is AlF₃ in the space group R-3c, relaxed in r²SCAN+rVV10, with a 5×5×5 mesh of k-points."}, "known_errors": ["This sort missed our check against the temperatures at which chlorosilanes and TiCl₄ begin to etch fluoride powders, which tests only an order. Over 17 cases, the energy of an atom's whole removal from one flat face in r²SCAN+rVV10 put 28 of 38 like pairs (74%) in the measured order, where the mark was 75% and chance gives 50%. Those cases rest on seven slabs, and no other ligand or sort of surface was tested.", "A search with twice the effort and another seed led DFT to a form of one of the changed surfaces over 0.1 eV lower in 11 of 46 repeated cases (by up to 1.33 eV). Those repeats were made without any deeper search. On halides, slabs with 1.5 to 2.1 times the atoms changed 12 cases' energies by 0.076 eV on average (2.1% of their mean size), and by at most 0.22. VASP, on the same structures and where it found the same total moments, changed 26 cases' energies by 0.035 eV on average (1.3% of their mean size), and by at most 0.18. A finer k-mesh changed 24 cases' energies by 0.007 eV on average (0.2% of their mean size), and by at most 0.08.", "With two or more ligands on the atom, one search alone can miss a far lower form. ", "Molecules and crystals passed our check of the changes between like cases, against measured or tabulated enthalpies, which include the vibrations that these energies lack. r²SCAN+rVV10's mean errors, with their shares of the enthalpies' mean size, were 0.17 eV (5%) for 19 sublimations of halides, 0.10 eV (9%) for 13 gaseous dimers and adducts, 0.31 eV (33%) for 9 gas reactions that each exchange two to four F for Cl (half of it from InF₃ alone) and 0.33 eV (35%) for 4 reactions that form gaseous acetylacetonates. In the first two groups its values mostly lie above the enthalpies. On r²SCAN+rVV10's structures the four shares were 4, 8, 50 and 52% in HSE06-D3(BJ); 11, 10, 39 and 46% in rev-vdW-DF2; 43, 42, 41 and 53% in RPBE; 4, 5, 35 and 24% in ωB97M-V.", "Energies are electronic ones, extrapolated to no smearing, with no zero-point, thermal or entropy terms and no spin–orbit coupling. They hold for this slab and coverage, and the slab's size wasn't varied for this case.", "These are differences between minima. No barrier was calculated, nor any decomposition of the ligands, and each gas is the one written molecule, though some would condense or form larger ones."], "values": [{"quantity": "energy to take up the last ligand from its acid", "definition": "[the starting surface] + CH₄ → [the surface with 1 CH₃ on its Al atom and 1 F fewer] + HF", "eV": {"r²SCAN+rVV10": 2.9, "HSE06-D3(BJ)": 2.76, "rev-vdW-DF2": 2.73, "RPBE": 2.83, "ωB97M-V": 2.79}, "agreement": "The 4 methods with dispersion agree on the sign, and span 0.17 eV, or 6% of r²SCAN+rVV10's value. RPBE, without dispersion, has the same sign as r²SCAN+rVV10."}, {"quantity": "energy for the atom to leave with its ligands", "definition": "[the surface with 1 CH₃ on its Al atom and 1 F fewer] → [the surface without its Al atom and 3 F] + AlF₂(CH₃)", "eV": {"r²SCAN+rVV10": 4.56, "HSE06-D3(BJ)": 4.1, "rev-vdW-DF2": 3.69, "RPBE": 2.03, "ωB97M-V": 4.36}, "agreement": "The 4 methods with dispersion agree on the sign, and span 0.87 eV, or 19% of r²SCAN+rVV10's value. RPBE, without dispersion, has the same sign as r²SCAN+rVV10."}, {"quantity": "energy for the atom to leave as its plain halide", "definition": "[the starting surface] → [the surface without its Al atom and 3 F] + AlF₃", "eV": {"r²SCAN+rVV10": 5.7, "HSE06-D3(BJ)": 5.23, "rev-vdW-DF2": 4.76, "RPBE": 3.24, "ωB97M-V": 5.46}, "agreement": "The 4 methods with dispersion agree on the sign, and span 0.94 eV, or 16% of r²SCAN+rVV10's value. RPBE, without dispersion, has the same sign as r²SCAN+rVV10."}, {"quantity": "energy of the whole removal from this site", "definition": "[the starting surface] + CH₄ → [the surface without its Al atom and 3 F] + AlF₂(CH₃) + HF", "eV": {"r²SCAN+rVV10": 7.46, "HSE06-D3(BJ)": 6.86, "rev-vdW-DF2": 6.43, "RPBE": 4.87, "ωB97M-V": 7.15}, "agreement": "The 4 methods with dispersion agree on the sign, and span 1.03 eV, or 14% of r²SCAN+rVV10's value. RPBE, without dispersion, has the same sign as r²SCAN+rVV10."}, {"quantity": "energy of the vacancy's healing", "definition": "[the surface without its Al atom and 3 F] → [the surface without its Al atom and 3 F, with its other metal atoms free to change sites]", "eV": {"r²SCAN+rVV10": -0.71, "HSE06-D3(BJ)": -0.54, "rev-vdW-DF2": -0.72, "RPBE": -0.78, "ωB97M-V": -0.74}, "agreement": "The 4 methods with dispersion agree on the sign, and span 0.20 eV, or 28% of r²SCAN+rVV10's value. RPBE, without dispersion, has the same sign as r²SCAN+rVV10."}, {"quantity": "energy of the whole removal from the bulk crystal", "definition": "[one Al atom's share of the bulk crystal] + CH₄ → AlF₂(CH₃) + HF", "eV": {"r²SCAN+rVV10": 5.2, "HSE06-D3(BJ)": 4.77, "rev-vdW-DF2": 4.5, "RPBE": 3.44, "ωB97M-V": 4.95}, "agreement": "The 4 methods with dispersion agree on the sign, and span 0.70 eV, or 13% of r²SCAN+rVV10's value. RPBE, without dispersion, has the same sign as r²SCAN+rVV10."}, {"quantity": "dimerisation energy of the product", "definition": "2 AlF₂(CH₃) → (AlF₂(CH₃))₂", "eV": {"r²SCAN+rVV10": -2.16, "HSE06-D3(BJ)": -1.99, "rev-vdW-DF2": -1.83, "RPBE": -1.5, "ωB97M-V": -2.03}, "agreement": "The 4 methods with dispersion agree on the sign, and span 0.33 eV, or 15% of r²SCAN+rVV10's value. RPBE, without dispersion, has the same sign as r²SCAN+rVV10."}, {"quantity": "energy to take up the last ligand from another reagent", "definition": "[the starting surface] + Al(CH₃)₃ → [the surface with 1 CH₃ on its Al atom and 1 F fewer] + AlF(CH₃)₂", "eV": {"r²SCAN+rVV10": 0.73, "HSE06-D3(BJ)": 0.72, "rev-vdW-DF2": 0.63, "RPBE": 0.77, "ωB97M-V": 0.68}, "agreement": "The 4 methods with dispersion agree on the sign, and span 0.10 eV, or 14% of r²SCAN+rVV10's value. RPBE, without dispersion, has the same sign as r²SCAN+rVV10."}, {"quantity": "energy of the whole removal from this site by that reagent", "definition": "[the starting surface] + Al(CH₃)₃ → [the surface without its Al atom and 3 F] + AlF₂(CH₃) + AlF(CH₃)₂", "eV": {"r²SCAN+rVV10": 5.29, "HSE06-D3(BJ)": 4.82, "rev-vdW-DF2": 4.32, "RPBE": 2.81, "ωB97M-V": 5.04}, "agreement": "The 4 methods with dispersion agree on the sign, and span 0.97 eV, or 18% of r²SCAN+rVV10's value. RPBE, without dispersion, has the same sign as r²SCAN+rVV10."}], "notes": ["In the search for the surface with 1 CH₃ on its Al atom and 1 F fewer, the learned potential met a form 0.65 eV below its own lowest, in which a ligand was no longer bonded to the reacting atom, and which DFT didn't calculate. That form was passed over, so the state may be metastable.", "The energies of leaving and removal are to the vacancy at the atom's own site. Adding the energy of healing gives them once its neighbours have moved."], "states": {"about": "All of these are r²SCAN+rVV10's, unless a key names another method. An atom's number is its place in the cell, and a bonded neighbour is any atom within about 1.3 times the sum of the covalent radii. A slab's gap and edges are those of the whole thin slab at its k-points, surface states and underside included, so they aren't the material's own. Where a molecule has no bound empty level, its LUMO is a state of its box. The dipole is the whole cell's, and is positive where its positive end is on top. Numbers differ from state to state. Positions are those of the reacting atom, its ligands and their bonded neighbours, or of the atoms around a vacancy, with the vacuum along +z.", "each": [{"state": "the starting surface", "formula": "Al₄₈F₁₄₄", "bonded_neighbours_Å": {"Al16": "F102 1.73, F103 1.75, F101 1.76, F100 1.76, F104 1.76"}, "bonds_that_tie_it_to_the_surface_Å": {"Al16": [1.73, 1.75, 1.76, 1.76, 1.76]}, "bader_charges_e": {"Al16": 2.66}, "gap_eV": {"r²SCAN+rVV10": 6.76, "HSE06-D3(BJ)": 8.2}, "band_edges_from_the_vacuum_eV": {"r²SCAN+rVV10": {"highest_filled": -10.18, "lowest_empty": -3.42}, "HSE06-D3(BJ)": {"highest_filled": -11.37, "lowest_empty": -3.17}}, "dipole_e_Å": 0.0, "positions_Å": "Al16 10.92 3.88 14.53; F100 12.66 4.09 14.42; F101 10.80 5.52 15.13; F102 10.51 4.20 12.88; F103 9.29 3.56 15.10; F104 11.20 2.14 14.41"}, {"state": "the surface with 1 CH₃ on its Al atom and 1 F fewer", "formula": "Al₄₈CH₃F₁₄₃", "other_starts_relaxed_by_dft_lie_higher_by_eV": [0.13, 0.19, 0.48], "bonded_neighbours_Å": {"Al16": "F101 1.81, F103 1.82, F100 1.84, F104 1.96, F102 1.96, C192 1.96"}, "bonds_that_tie_it_to_the_surface_Å": {"Al16": [1.81, 1.82, 1.84, 1.96, 1.96]}, "ligands'_bonds_to_metal_atoms_Å": ["CH₃: C192–Al16 1.96"], "rise_from_its_starting_place_Å": 0.4, "bader_charges_e": {"Al16": 2.59, "C192": -0.7, "sum over the ligands": -0.75}, "gap_eV": {"r²SCAN+rVV10": 4.08, "HSE06-D3(BJ)": 5.0}, "band_edges_from_the_vacuum_eV": {"r²SCAN+rVV10": {"highest_filled": -7.47, "lowest_empty": -3.39}, "HSE06-D3(BJ)": {"highest_filled": -8.16, "lowest_empty": -3.16}}, "dipole_e_Å": 0.28, "positions_Å": "Al16 11.01 3.81 14.93; F100 12.73 4.08 14.35; F101 10.74 5.60 15.08; F102 10.63 4.08 13.03; F103 9.21 3.52 14.97; F104 11.15 1.96 14.31; C192 11.35 3.28 16.78; H193 12.12 2.51 16.91; H194 11.70 4.12 17.39; H195 10.44 2.91 17.27"}, {"state": "CH₄", "formula": "CH₄", "bonded_neighbours_Å": {"H1": "C2 1.09"}, "bader_charges_e": {"H1": -0.01, "C2": 0.02}}, {"state": "HF", "formula": "HF", "bonded_neighbours_Å": {"H1": "F2 0.92"}, "bader_charges_e": {"H1": 0.72, "F2": -0.72}}, {"state": "the surface without its Al atom and 3 F", "formula": "Al₄₇F₁₄₁", "other_starts_relaxed_by_dft_lie_higher_by_eV": [0.11, 0.18, 0.31], "bonded_neighbours_Å": {"F100": "Al14 1.70", "F101": "Al17 1.64", "Al35": "F176 1.64, F146 1.74, F91 1.78, F103 1.85, F141 1.87", "Al15": "F174 1.64, F98 1.77, F97 1.80, F99 1.82, F137 1.84", "Al17": "F101 1.64, F60 1.76, F114 1.81, F64 1.83, F102 1.83", "Al44": "F179 1.64, F171 1.72, F166 1.77, F167 1.85, F172 1.88", "F99": "Al43 1.78, Al15 1.82", "Al43": "F170 1.73, F168 1.75, F172 1.76, F169 1.77, F99 1.78"}, "gap_eV": {"r²SCAN+rVV10": 6.02, "HSE06-D3(BJ)": 7.42}, "dipole_e_Å": 0.46, "positions_Å": "Al15 11.12 7.30 14.75; Al17 10.87 0.34 14.80; Al35 7.53 3.87 14.70; Al43 14.56 7.33 14.50; Al44 14.53 3.80 14.86; F99 12.89 7.02 15.03; F100 10.51 4.28 12.85; F101 11.01 1.89 15.33"}, {"state": "AlF₂(CH₃)", "formula": "AlCH₃F₂", "bonded_neighbours_Å": {"Al1": "F2 1.64, F3 1.64, C4 1.92"}, "bader_charges_e": {"Al1": 2.49, "F2": -0.88, "F3": -0.88, "C4": -0.78}, "homo_lumo_gap_eV": {"r²SCAN+rVV10": 7.12, "HSE06-D3(BJ)": 7.71}, "positions_Å": "Al1 8.09 7.55 8.19; F2 7.89 6.11 7.43; F3 8.32 7.49 9.82; C4 8.06 9.23 7.25; H5 8.87 9.88 7.58; H6 8.14 9.09 6.17; H7 7.12 9.76 7.45"}, {"state": "AlF₃", "formula": "AlF₃", "bonded_neighbours_Å": {"Al1": "F4 1.63, F3 1.63, F2 1.63"}, "bader_charges_e": {"Al1": 2.6, "F4": -0.87}}, {"state": "the surface without its Al atom and 3 F, with its other metal atoms free to change sites", "formula": "Al₄₇F₁₄₁", "other_starts_relaxed_by_dft_lie_higher_by_eV": [0.34, 0.46, 0.76, 0.89], "bonded_neighbours_Å": {"Al44": "F101 1.77, F100 1.78, F99 1.81, F91 1.90, F102 1.93, F142 1.97", "F102": "Al17 1.89, Al44 1.93", "F99": "Al44 1.81, Al15 1.90", "F100": "Al44 1.78, Al14 1.80", "F101": "Al44 1.77, Al35 1.84", "Al35": "F177 1.63, F175 1.81, F104 1.82, F178 1.83, F101 1.84", "Al16": "F136 1.76, F149 1.78, F105 1.80, F178 1.82, F104 1.82, F103 1.83", "Al33": "F171 1.63, F148 1.77, F147 1.80, F172 1.81, F166 1.89"}, "gap_eV": {"r²SCAN+rVV10": 6.68, "HSE06-D3(BJ)": 8.1}, "dipole_e_Å": 0.27}, {"state": "(AlF₂(CH₃))₂", "formula": "Al₂C₂H₆F₄", "bonded_neighbours_Å": {"Al1": "F2 1.64, F10 1.81, F3 1.81, C4 1.92", "Al8": "F9 1.64, F3 1.81, F10 1.81, C11 1.92"}, "bader_charges_e": {"Al1": 2.53, "Al8": 2.53, "F10": -0.91, "C11": -0.78}}, {"state": "Al(CH₃)₃", "formula": "AlC₃H₉", "bonded_neighbours_Å": {"Al1": "C2 1.95, C10 1.95, C6 1.95"}, "bader_charges_e": {"Al1": 2.35, "C10": -0.75}}, {"state": "AlF(CH₃)₂", "formula": "AlC₂H₆F", "bonded_neighbours_Å": {"Al1": "F2 1.66, C3 1.94, C7 1.94"}, "bader_charges_e": {"Al1": 2.41, "F2": -0.89, "C7": -0.77}}]}, "run_times": ["r²SCAN+rVV10 relaxation in our DFT code, with the learned potential PET-MAD choosing the steps, 14 runs (188 to 195 atoms): 57 to 278 s each on 16 vCPUs (AMD EPYC, AMD EPYC 9755, Intel Xeon 6975P-C).", "r²SCAN+rVV10 single point in our DFT code, with a search for lower electronic states, 14 runs (188 to 195 atoms): 75 to 232 s each on 16 vCPUs (AMD EPYC, AMD EPYC 9755, Intel Xeon 6975P-C).", "search for low forms with the learned potential PET-MAD and D3(BJ), 3 runs (188 to 195 atoms): 1,954 to 7,490 s each on 16 vCPUs (AMD EPYC, Intel Xeon).", "search for low forms with the learned potential PET-MAD and D3(BJ), 3 runs (188 to 192 atoms): 2,976 to 3,801 s each on 32 vCPUs (AMD EPYC).", "rev-vdW-DF2 single point in our DFT code, with a search for lower electronic states, 4 runs (188 to 195 atoms): 57 to 162 s each on 16 vCPUs (AMD EPYC, AMD EPYC 9755).", "RPBE single point in our DFT code, with a search for lower electronic states, 4 runs (188 to 195 atoms): 40 to 109 s each on 16 vCPUs (AMD EPYC, AMD EPYC 9755).", "HSE06-D3(BJ) single point in our DFT code, with a search for lower electronic states, 3 runs (188 to 195 atoms): 16 to 24 s each on one H200.", "ωB97M-V single point in our DFT code, with a search for lower electronic states, 3 runs (188 to 195 atoms): 45 to 52 s each on one H200.", "search for a molecule's low forms with the learned potential OrbMol-v2, 7 runs (2 to 13 atoms): 12 to 77 s each on 8 vCPUs (AMD EPYC).", "r²SCAN+rVV10 relaxation of a molecule in our DFT code, with the learned potential OrbMol-v2 choosing the steps, 7 runs (2 to 14 atoms): 12 to 34 s each on 16 vCPUs (AMD EPYC).", "r²SCAN+rVV10 single point of a molecule in our DFT code, with a search for lower electronic states, 7 runs (2 to 14 atoms): 29 to 50 s each on 8 vCPUs (AMD EPYC).", "rev-vdW-DF2 single point of a molecule in our DFT code, with a search for lower electronic states, 7 runs (2 to 14 atoms): 18 to 37 s each on 8 vCPUs (AMD EPYC).", "RPBE single point of a molecule in our DFT code, with a search for lower electronic states, 7 runs (2 to 14 atoms): 9 to 19 s each on 8 vCPUs (AMD EPYC).", "HSE06-D3(BJ) single point of a molecule in our DFT code, with a search for lower electronic states, 6 runs (2 to 13 atoms): 19 to 41 s each on 8 vCPUs (AMD EPYC).", "ωB97M-V single point of a molecule in our DFT code, with a search for lower electronic states, 4 runs (2 to 7 atoms): 63 to 83 s each on 8 vCPUs (AMD EPYC).", "HSE06-D3(BJ) single point in our DFT code, with a search for lower electronic states (188 atoms): 29 s on one H100.", "ωB97M-V single point in our DFT code, with a search for lower electronic states (188 atoms): 46 s on one H100.", "HSE06-D3(BJ) single point of a molecule in our DFT code, with a search for lower electronic states (14 atoms): 14 s on one H200.", "ωB97M-V single point of a molecule in our DFT code, with a search for lower electronic states, 3 runs (10 to 14 atoms): 19 s each on one H200.", "a run of our DFT code that needed more memory, 2 runs (10 to 13 atoms): 31 to 49 s each on 8 vCPUs (AMD EPYC).", "r²SCAN+rVV10 single point of the bulk crystal in our DFT code, with a search for lower electronic states (8 atoms): 4 s on 16 vCPUs (AMD EPYC).", "rev-vdW-DF2 single point of the bulk crystal in our DFT code, with a search for lower electronic states (8 atoms): 4 s on 16 vCPUs (AMD EPYC).", "RPBE single point of the bulk crystal in our DFT code, with a search for lower electronic states (8 atoms): 3 s on 16 vCPUs (AMD EPYC).", "HSE06-D3(BJ) single point of the bulk crystal in our DFT code, with a search for lower electronic states (8 atoms): 42 s on 16 vCPUs (AMD EPYC).", "ωB97M-V single point of the bulk crystal in our DFT code, with a search for lower electronic states (8 atoms): 23 s on one H200."]}